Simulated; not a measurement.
{"conductor": "Cu (fcc)", "boundary": "Σ19 (331)[1-10] symmetric tilt boundary", "disorientation_deg": 26.5, "guest": "Ti", "series": ["The resistance that guests add to the Σ19 (331)[1-10] symmetric tilt boundary of Cu (fcc)", "The resistance that Ti adds to conductors' grain boundaries"], "method": "Landauer transmission at zero bias between two semi-infinite perfect crystals, from plane-wave PAW DFT in our DFT code, in r²SCAN, PBEsol and LAK (the meta-GGA of Lebeda, Aschebrock and Kümmel), all on one structure. The junction's potential comes from a slab of 130 atoms, with about 15 Å or more of each crystal, k-points that span 38 Å or more, a Gaussian smearing of 0.1 eV and no search for lower electronic states. Each crystal's potential comes from a bulk run of its own. The plane waves fade out smoothly around 450 eV in r²SCAN, 360 eV in PBEsol and 570 eV in LAK. The conductance per area, G, is averaged over the electrons' energies at 300 K, with the atoms at rest, and is summed over 730 inequivalent k-points in r²SCAN, which the program refined. With G₁ and G₂ the perfect crystals' ballistic conductances, the specific resistance is 1/G − (1/G₁ + 1/G₂)/2, a formula that takes the arriving electrons' directions to be randomised. 1 fΩ m² is 10⁻¹⁵ Ω m². Those sizes and methods are of the cell with 3.59 guests per nm². The clean boundary has the same cutoffs, in its own repeat.", "structure_found_by": "The clean boundary is flat, ordered and at 0 K. 4,883 trials on interatomic potentials, ranked by the learned potential PET-MAD, proposed its forms. r²SCAN relaxed the best in a periodic bicrystal, whose boundaries are about 12 Å apart, and this is the lowest that ended soundly, or the simplest that ties with it. It was then set between two perfect crystals at r²SCAN's lattice, which were held at the offset of that bicrystal's grains, and r²SCAN relaxed the 24 Å between them again, in a slab with about 7 Å or more of each. At 0.9 guests per nm², a learned potential proposed the guest's sites, r²SCAN relaxed 7 of them, and the lowest sound one was taken. Each denser cell starts from that site in a smaller repeat, with no new search, so it needn't be the lowest form at its coverage, and whether it would form wasn't calculated. Every cell was relaxed as a bicrystal with guests at one of its two boundaries, whose grains could part and slide, and then between perfect crystals as the clean one was. The guests are an ordered array, and not a random one. The dilute guest had no moment over 0.1 μB, so no cell has spin.", "tests": "On 15 ordered grain boundaries in 11 conductors, 25 Å of each crystal in the slab changed the resistance by at most 0.5%. Relaxing a region about 10 Å thicker around each of those boundaries changed its resistance by at most 2%. As a second code, SIESTA with TBtrans repeated 200 of our smaller ordered boundaries in PBEsol, on the same structures and by the same formula. Of those, 95 had a guest, and 183 were drawn at random. It gave no result on 2 more. Our DFT code's whole resistance differed from SIESTA's by a median 1.3%, and by at most 20%. In seven null tests, in which the guest was the host's own atom in a shaken supercell, the resistance came within 1.5% of the clean boundary's, and our margin for a real change is twice that. Without the refined run, what the guests add in the main method moved by a median 0.2% of the clean boundary's resistance, and by at most 3%, in 51 cells of 19 cases. A null test at copper's coherent twin was then 3.6% off, so without that run the margin is 7% at a boundary that reflects under a tenth.", "lab_check": "We found no usable measurement of what a known amount of an impurity adds to a boundary's resistance. On elemental metals' clean boundaries this method missed its lab check, as in earlier studies, since real polycrystals resisted up to several times as much.", "the_dilute_site": {"about": "In r²SCAN, PBEsol and RPBE, on r²SCAN's structures, scaled to each method's lattice, at a fixed length and at 0 K. A negative energy favours the boundary over the guest's lowest site in the bulk. In 20 tests, twice the area moved such an energy by about 0.04 eV on average (3 to 6% of the mean size), and by 0.2 eV at most. The lab check above isn't of these energies.", "sort": "in place of Cu", "distance_from_the_boundary's_plane_A": 2.3, "segregation_energy_eV": {"r²SCAN": -0.36, "PBEsol": -0.36, "RPBE": -0.29}}, "by_coverage": [{"guests_per_nm2": 0.9, "guests'_spacing_along_their_rows_and_between_those_A": [10.1, 11.0], "doubts": ["Some of these results are doubtful; see the notes after them."], "results": {"r²SCAN": {"specific_resistance_fOhm_m2": 0.391, "conductance_per_fOhm_m2": 0.7963, "perfect_crystal's_ballistic_conductance_per_fOhm_m2": 1.16, "percent_of_channels_reflected": 31.1, "program's_estimate_of_the_k_sum's_error_in_the_conductance_percent": 0.7}, "PBEsol": {"specific_resistance_fOhm_m2": 0.388, "conductance_per_fOhm_m2": 0.7984, "perfect_crystal's_ballistic_conductance_per_fOhm_m2": 1.16, "percent_of_channels_reflected": 31.0, "program's_estimate_of_the_k_sum's_error_in_the_conductance_percent": 0.7}, "LAK": {"specific_resistance_fOhm_m2": 0.401, "conductance_per_fOhm_m2": 0.7888, "perfect_crystal's_ballistic_conductance_per_fOhm_m2": 1.15, "percent_of_channels_reflected": 31.6, "program's_estimate_of_the_k_sum's_error_in_the_conductance_percent": 0.7}}, "clean_boundary's_specific_resistance_fOhm_m2": {"r²SCAN": 0.255, "PBEsol": 0.252, "LAK": 0.264}, "added_resistance_fOhm_m2": {"r²SCAN": 0.136, "PBEsol": 0.136, "LAK": 0.137}, "added_as_percent_of_the_clean": {"r²SCAN": 54, "PBEsol": 54, "LAK": 52}, "agreement": "All 3 methods with a value have it raise the resistance, by 52% to 54%.", "in_r²SCAN": {"guest's_neighbours_within_1.25_times_its_shortest_bonds_A": {"Cu": [2.56, 2.56, 2.6, 2.6, 2.62, 2.62, 2.63, 2.63, 2.65, 2.65, 2.73, 2.76, 2.76]}, "widening_over_the_clean_boundary_A": 0.02, "grains'_slide_from_the_start_A": 0.04, "largest_change_in_a_distance_under_3.5_A_from_the_start_A": 0.02, "guest's_Bader_charge_e": 1.41}, "notes_on_the_results": {"doubts": ["In r²SCAN and PBEsol and LAK this cell or the clean one lacks the second, refined self-consistent run, so their difference is less sure."]}}, {"guests_per_nm2": 3.59, "guests'_spacing_along_their_rows_and_between_those_A": [2.5, 11.0], "doubts": ["Some of these results are doubtful; see the notes after them."], "results": {"r²SCAN": {"specific_resistance_fOhm_m2": 0.533, "conductance_per_fOhm_m2": 0.7155, "perfect_crystal's_ballistic_conductance_per_fOhm_m2": 1.16, "percent_of_channels_reflected": 38.2, "program's_estimate_of_the_k_sum's_error_in_the_conductance_percent": 0.6}, "PBEsol": {"specific_resistance_fOhm_m2": 0.532, "conductance_per_fOhm_m2": 0.7165, "perfect_crystal's_ballistic_conductance_per_fOhm_m2": 1.16, "percent_of_channels_reflected": 38.1, "program's_estimate_of_the_k_sum's_error_in_the_conductance_percent": 0.6}, "LAK": {"specific_resistance_fOhm_m2": 0.547, "conductance_per_fOhm_m2": 0.7082, "perfect_crystal's_ballistic_conductance_per_fOhm_m2": 1.16, "percent_of_channels_reflected": 38.7, "program's_estimate_of_the_k_sum's_error_in_the_conductance_percent": 0.6}}, "clean_boundary's_specific_resistance_fOhm_m2": {"r²SCAN": 0.255, "PBEsol": 0.252, "LAK": 0.264}, "added_resistance_fOhm_m2": {"r²SCAN": 0.279, "PBEsol": 0.28, "LAK": 0.283}, "added_as_percent_of_the_clean": {"r²SCAN": 109, "PBEsol": 111, "LAK": 107}, "agreement": "All 3 methods with a value have it raise the resistance, by 107% to 111%.", "in_r²SCAN": {"guest's_neighbours_within_1.25_times_its_shortest_bonds_A": {"Ti": [2.53, 2.53], "Cu": [2.7, 2.7, 2.71, 2.71, 2.72, 2.72, 2.73, 2.73, 2.76, 2.76, 2.79]}, "widening_over_the_clean_boundary_A": 0.1, "grains'_slide_from_the_start_A": 0.25, "largest_change_in_a_distance_under_3.5_A_from_the_start_A": 0.29, "guest's_Bader_charge_e": 1.12}, "notes_on_the_results": {"doubts": ["In r²SCAN and PBEsol and LAK this cell or the clean one lacks the second, refined self-consistent run, so their difference is less sure."]}}], "the_boundary": {"about": "In r²SCAN, for the clean boundary in the periodic bicrystal. A bond joins atoms within 3.05 Å. An atom is disturbed if its neighbours lie, as a root mean square, over a tenth of the shortest bond from their places in either grain.", "lattice_constants_A": [3.576, 3.576, 3.576], "energy_J_m2": 0.893, "excess_volume_A3_per_A2": 0.22, "repeat's_area_A2": 27.9, "the_boundary's_plane_is": "a glide plane", "disturbed_atoms_per_nm2": 43.1, "net_bonds_missing_per_nm2": 21.5, "shortest_distances_A": {"bicrystal": {"Cu–Cu": 2.39}, "bulk": {"Cu–Cu": 2.53}}}, "structure_at_3.59_guests_per_nm2": {"guest's_place_among_the_atoms_between_counted_from_0": 23, "repeat_in_the_plane_A": [[2.5284, 0.0, 0.0], [0.0, 11.0209, 0.0]], "lower_crystal": {"fills_the_heights_below_A": -0.318, "vectors_A": [[-2.5284, 0.0, 0.0], [-1.2642, -5.5105, 0.0], [1.2642, 2.0302, 0.8203]], "atoms_A": [["Cu", 1.264, 8.248, 5.834]]}, "atoms_between_A": [["Cu", 0.0, 5.057, 0.088], ["Cu", 1.264, 10.573, 0.088], ["Cu", 1.264, 7.095, 0.905], ["Cu", 0.0, 1.572, 0.915], ["Cu", 0.0, 9.134, 1.724], ["Cu", 1.264, 3.598, 1.73], ["Cu", 1.264, 0.128, 2.564], ["Cu", 0.0, 5.646, 2.533], ["Cu", 0.0, 2.136, 3.389], ["Cu", 1.264, 7.701, 3.355], ["Cu", 1.264, 4.185, 4.163], ["Cu", 0.0, 9.723, 4.208], ["Cu", 0.0, 6.25, 4.959], ["Cu", 1.264, 0.687, 5.075], ["Cu", 0.0, 2.715, 5.826], ["Cu", 1.264, 8.303, 5.827], ["Cu", 1.264, 4.762, 6.558], ["Cu", 0.0, 10.291, 6.784], ["Cu", 0.0, 6.816, 7.367], ["Cu", 1.264, 1.294, 7.57], ["Cu", 0.0, 3.339, 8.243], ["Cu", 1.264, 8.786, 8.362], ["Cu", 1.264, 5.364, 8.93], ["Ti", 0.0, 10.878, 9.513], ["Cu", 0.0, 7.228, 9.858], ["Cu", 1.264, 2.188, 10.058], ["Cu", 0.0, 4.251, 10.666], ["Cu", 1.264, 8.968, 10.971], ["Cu", 1.264, 6.175, 11.727], ["Cu", 1.264, 0.607, 11.845], ["Cu", 1.264, 3.927, 12.716], ["Cu", 0.0, 9.788, 12.861], ["Cu", 1.264, 7.759, 13.499], ["Cu", 0.0, 2.009, 13.539], ["Cu", 0.0, 5.634, 14.121], ["Cu", 1.264, 0.114, 14.469], ["Cu", 1.264, 3.586, 15.131], ["Cu", 0.0, 9.09, 15.232], ["Cu", 1.264, 7.013, 15.902], ["Cu", 0.0, 1.58, 16.039], ["Cu", 0.0, 5.027, 16.736], ["Cu", 1.264, 10.545, 16.867], ["Cu", 0.0, 8.471, 17.614], ["Cu", 1.264, 3.029, 17.629], ["Cu", 0.0, 0.988, 18.473], ["Cu", 1.264, 6.455, 18.402], ["Cu", 1.264, 9.945, 19.271], ["Cu", 0.0, 4.458, 19.253], ["Cu", 0.0, 7.908, 20.066], ["Cu", 1.264, 2.432, 20.091], ["Cu", 1.264, 5.893, 20.893], ["Cu", 0.0, 0.383, 20.907], ["Cu", 0.0, 3.87, 21.725], ["Cu", 1.264, 9.364, 21.72], ["Cu", 1.264, 1.833, 22.543], ["Cu", 0.0, 7.339, 22.536], ["Cu", 0.0, 10.821, 23.36], ["Cu", 1.264, 5.314, 23.361]], "upper_crystal": {"fills_the_heights_above_A": 23.767, "vectors_A": [[2.5284, 0.0, 0.0], [1.2642, 5.5105, 0.0], [-1.2642, -2.0302, 0.8203]], "atoms_A": [["Cu", 1.264, 2.991, 17.614]]}}, "run_times": ["r²SCAN relaxation between two leads, in our DFT code (94 atoms): 16 s on one H200.", "r²SCAN relaxation of a bicrystal and its third vector, in our DFT code, 2 runs (224 atoms): 126 to 605 s each on 32 vCPUs (AMD EPYC 9755, Intel Xeon).", "r²SCAN relaxation between two leads, in our DFT code, in which at least one calculation stopped for want of memory: 652 s on 32 vCPUs (AMD EPYC).", "r²SCAN relaxation between two leads, in our DFT code (376 atoms): 44 s on one H100.", "r²SCAN transmission in our DFT code (520 atoms): 612 s on one H100.", "PBEsol transmission in our DFT code (520 atoms): 534 s on one H100.", "LAK transmission in our DFT code (520 atoms): 1,448 s on one H100.", "r²SCAN transmission in our DFT code, 2 runs (130 atoms): 806 to 2,454 s each on 32 vCPUs (Intel Xeon).", "PBEsol transmission in our DFT code, 2 runs (130 atoms): 418 to 1,373 s each on 32 vCPUs (AMD EPYC, AMD EPYC 9755).", "LAK transmission in our DFT code, 2 runs (130 atoms): 1,317 to 2,068 s each on 32 vCPUs (AMD EPYC 9755, Intel Xeon).", "r²SCAN relaxation of a bicrystal and its third vector, in our DFT code, 2 runs (56 atoms): 52 to 105 s each on 16 vCPUs (AMD EPYC 9755, Intel Xeon 6975P-C).", "r²SCAN relaxation between two leads, in our DFT code (94 atoms): 174 s on 32 vCPUs (AMD EPYC)."]}